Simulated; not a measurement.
{"formula": "La2MgZnTe5", "space_group": "Cmc2_1", "property": "point defect", "of": {"defect": "Te vacancy", "site": ["Te", "4a", 0, 0.2861, 0.0231]}, "method": {"name": "DD-RSH-CAM supercell at one k-point, with the atoms held where r²SCAN+rVV10 left them after a search in PBEsol, and corrected for its size", "program": "VASP 6.6.1, with our DFT code for the band gap and the permittivities, and pydefect 0.10.1 for the correction", "known_error": "Seven anion vacancies' levels were 0.2 eV from measured ones on average."}, "notes": ["Charges from +2 to 0 were calculated, in a supercell of 54 atoms whose images lie 11.5 Å apart. There, at one mean-value k-point, away from Γ, VASP relaxed nine defect structures with PBEsol, and then, with r²SCAN+rVV10, the best at each charge that the defect held. A relaxation stops, often at its first step in the second functional, once it is predicted to gain under 4 meV more in the first or 8 meV in the second, and that gain is counted. One that runs out of steps may have up to 50 meV left. The size correction (after Kumagai and Oba) uses a static permittivity of 19 to 20 by axis. Of three sites it is on the one that is lowest at a charge of +2, by 0.06 and 0.64 eV in PBEsol. Its other charges were started only there, and on another site its levels may differ. Of the five sites that Te has, only three were calculated.", "Only the nearest neighbours are listed, so longer bonds may be left out.", "The remaining notes are on the crystal's structure and ground state.", "Without spin–orbit coupling, a narrow gap in r²SCAN+rVV10 of a compound of Sb, Te, Hg or Tl can be too wide as well as too narrow.", "With spin–orbit coupling a gap in r²SCAN+rVV10 is usually too narrow, so it needn't be nearer the real one than the gap without."], "caution": "Some of these results are doubtful; see the notes after them.", "structure": {"cell": {"a": 4.366, "b": 19.011, "c": 12.95}, "sites": [["La", "4a", 0, 0.1132, 0], ["La", "4a", 0, 0.1307, 0.3839], ["Mg", "4a", 0, 0.2025, 0.6738], ["Zn", "4a", 0, 0.4367, 0.2318], ["Te", "4a", 0, 0.0468, 0.6246], ["Te", "4a", 0, 0.2861, 0.0231], ["Te", "4a", 0, 0.3103, 0.3335], ["Te", "4a", 0, 0.3544, 0.688], ["Te", "4a", 0, 0.4977, 0.9078]], "relaxed_in": "r²SCAN+rVV10", "starting_structure": "a calculated one from the Alexandria database"}, "values": {"host_band_gap_eV": 1.41, "stable_charges": [2, 1, 0], "further_charges_may_be_stable": true, "transition_levels": [{"charges": "+2/+1", "above_valence_band_eV": 1.11, "below_conduction_band_eV": 0.29}, {"charges": "+1/0", "above_valence_band_eV": 1.28, "below_conduction_band_eV": 0.13}]}, "ground_state": {"method": "r²SCAN+rVV10", "program": "our DFT code", "energy_above_hull_meV_per_atom": 21, "magnetic_order": "none"}, "notes_on_the_results": {"notes": ["VASP then ran DD-RSH-CAM on three of the defect's structures and on the perfect cell, with the atoms held. Those are the states that were stable in r²SCAN or might become so, and the hybrid hasn't tested any other charge. The valence-band top is the perfect cell's highest level, moved by r²SCAN's step from its k-point to the true top, and the gap of 1.4 eV is DD-RSH-CAM's by our DFT code. These values leave out spin–orbit coupling, which narrows the ground state's gap by 0.20 eV. DD-RSH-CAM's share of exact exchange falls from 100% at short range to 10% at long range, which is the inverse of the crystal's electronic permittivity, and is half way between at 0.4 Å.", "As the Fermi level rises through the gap, the defect's charge seems to go from +2 to +1, then 0. (+2/+1) lies 1.11 eV above the valence-band top and 0.29 eV below the conduction-band bottom. (+1/0) lies 1.28 eV above the valence-band top and 0.13 eV below the conduction-band bottom. No negative state was found to be stable in the gap.", "Counting from the valence-band top, the study from r²SCAN+rVV10's energies, in HSE06's gap of 1.4 eV, has (+2/+1) at 1.03 eV; (+1/0) at 1.32 eV. That puts (+2/+1) 0.34 eV and (+1/0) 0.05 eV below HSE06's conduction-band bottom.", "At a charge of +2, its 2 nearest Mg (at first 2.94 Å away) move about 0.3 Å outwards, and its 3 nearest La (at first 3.24 to 3.30 Å away) move about 0.15 Å outwards. At a charge of +1, with one unpaired electron and 61% of the atoms' spin on two La, its 2 nearest Mg (at first 2.94 Å away) move about 0.2 Å outwards, and its 3 nearest La (at first 3.24 to 3.30 Å away) move about 0.05 Å outwards. At a charge of 0, one Mg atom nearby moves 1.2 Å towards the site, and then has 4 Te at 2.97 to 3.24 Å, 1 Zn at 3.46 Å and 1 La at 3.52 Å.", "Much of the conduction-band bottom lies on La, whose 4f levels r²SCAN+rVV10 misplaces, so the defect's levels are less sure than usual. No run was made at a negative charge, since the search stops where PBEsol shows no level of the defect's own for more electrons, so such a state isn't ruled out.", "The study in r²SCAN has these doubts, which the hybrid hasn't tested. A separate search, for the crystal's doping limits, found this defect lower, with a formation energy at the valence-band top of 3.22 eV at a charge of −1 and 4.95 eV at −2, though perhaps on another site. So a stable charge or a level may be missing or wrong here.", "The charge +1 is stable by only 0.08 eV, which is within this method's error, so it may not be stable at all."]}, "run_times": {"this_property": ["Our DFT code, r²SCAN DFPT permittivity and Born charges with their ground state (18 atoms, 81 k-points, further k-points of its own for the field's response): 6.6 min on 16 vCPUs (Intel Xeon).", "Our DFT code, RPA@r²SCAN dielectric matrix at one q-point with its ground state (18 atoms, 3 k-points, 2,242 empty bands, 100 eV screening cutoff): 4.3 min on 16 vCPUs (Intel Xeon).", "Our DFT code, DD-RSH-CAM single point (18 atoms, 48 k-points): 11 min on 32 vCPUs (Intel Xeon).", "Our DFT code, DD-RSH-CAM's screened stand-in single point with band energies (18 atoms, 48 k-points, bands at 1 k-point): 13 min on 32 vCPUs (Intel Xeon).", "Our DFT code, r²SCAN single point, 2 runs (18 atoms): 21 s (20 k-points) and 51 s (80 k-points) on 4 vCPUs (AMD EPYC).", "Our DFT code, r²SCAN single point with band energies (18 atoms, 20 k-points, bands at 48 k-points): 22 s on 16 vCPUs (AMD EPYC).", "Our DFT code, r²SCAN single point with band energies, 2 runs (18 atoms): 28 s (60 k-points, bands at 4 k-points) and 34 s (20 k-points, bands at 16 k-points) on 4 vCPUs (AMD EPYC).", "Our DFT code, HSE06 single point with band energies (18 atoms, 48 k-points, bands at 1 k-point): 13 min on 32 vCPUs (AMD EPYC).", "Our DFT code, r²SCAN DFPT Γ-point phonons, permittivity and Born charges with their ground state (18 atoms, 81 k-points, further k-points of its own for the field's response): 5.0 min on 16 vCPUs (AMD EPYC).", "pydefect, finite-size charge corrections, 11 runs: 2 s each on 4 vCPUs, summing to 22 s.", "Its runs, timed or not, include those on the perfect crystal, and the semilocal search for the defect's structures."]}}